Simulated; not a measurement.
{"formula": "Sr4Fe3MoO12", "space_group": "P4/mmm", "property": "infrared spectrum", "method": {"name": "r²SCAN+U (U = 2.5 eV on Fe and 2.7 eV on Mo), from the harmonic vibrations at Γ and the Born charges, with those charges from Berry phases, and with the electronic permittivity in HSE06", "program": "dft", "known_error": "In our tests of r²SCAN on 200 measured infrared and Raman lines of 41 crystals, half of the frequencies were within 1.6% and nine in ten within 7%, soft ones worst, but no intensity was compared with a measurement; none of those tests was on a magnet."}, "notes": ["In our tests HSE06's electronic permittivity was 5% below the measured one in MnO, and 7 to 25% below PBEsol+U's in four oxides.", "Only a few kinds of bond are examined in naming a mode's motion, so it may also stretch others.", "The lines are at their harmonic, transverse frequencies, and a negative one is imaginary. Stability away from Γ wasn't calculated. Intensities are areas, averaged over directions and for a mole of the formula as it's written. A relative one has the largest as 100, and is null where symmetry forbids the line. Brackets give the direction of the field that is absorbed. Only the main shares of the kinetic energy are given.", "The remaining notes are on the crystal's structure and ground state.", "In our tests on oxides, the gap in r²SCAN with a U missed measured ones by 0.5 eV on average, and was about as often too wide as too narrow.", "r²SCAN+U can choose the wrong magnetic order, or give one to a crystal that really has none."], "structure": {"cell": {"a": 5.517, "c": 7.929}, "sites": [["Sr", "4i", 0, 0.5, 0.236], ["Fe", "1a", 0, 0, 0], ["Fe", "1b", 0, 0, 0.5], ["Fe", "1c", 0.5, 0.5, 0], ["Mo", "1d", 0.5, 0.5, 0.5], ["O", "2g", 0, 0, 0.2476], ["O", "2h", 0.5, 0.5, 0.2606], ["O", "4j", 0.2577, 0.2577, 0], ["O", "4k", 0.2565, 0.2565, 0.5]], "relaxed_in": "r²SCAN+U (U = 2.5 eV on Fe and 2.7 eV on Mo)", "starting_structure": "a calculated one from the Materials Project"}, "values": {"infrared_active_lines": 19, "strongest_line_cm-1": null, "as_calculated_for_the_unstable_structure": {"strongest_line_cm-1": 617, "its_intensity_km_per_mol": 5314, "total_intensity_km_per_mol": 29479, "highest_polar_longitudinal_frequency_cm-1": 761, "lines": [{"frequency_cm-1": -133, "symmetry": "A2g", "relative_intensity": null, "raman_active": false, "kinetic_energy": "O 100%"}, {"frequency_cm-1": -86, "symmetry": "Eg", "relative_intensity": null, "raman_active": true, "kinetic_energy": "O 100%"}, {"frequency_cm-1": 100, "symmetry": "A2g", "relative_intensity": null, "raman_active": false, "kinetic_energy": "O 100%"}, {"frequency_cm-1": 102, "symmetry": "Eg", "relative_intensity": null, "raman_active": true, "kinetic_energy": "Sr 100%"}, {"frequency_cm-1": 103, "symmetry": "B2u", "relative_intensity": null, "raman_active": false, "kinetic_energy": "Sr 100%"}, {"frequency_cm-1": 105, "symmetry": "Eu (⊥ c)", "relative_intensity": 3, "raman_active": false, "kinetic_energy": "Sr 66%, Mo 17%"}, {"frequency_cm-1": 118, "symmetry": "Eu (⊥ c)", "relative_intensity": 37, "raman_active": false, "kinetic_energy": "Sr 55%, O 36%"}, {"frequency_cm-1": 130, "symmetry": "A2u (∥ c)", "relative_intensity": 28, "raman_active": false, "kinetic_energy": "Sr 52%, O 36%"}, {"frequency_cm-1": 133, "symmetry": "B1g", "relative_intensity": null, "raman_active": true, "kinetic_energy": "Sr 100%"}, {"frequency_cm-1": 133, "symmetry": "Eg", "relative_intensity": null, "raman_active": true, "kinetic_energy": "Sr 99%"}, {"frequency_cm-1": 147, "symmetry": "Eu (⊥ c)", "relative_intensity": 51, "raman_active": false, "kinetic_energy": "Fe 42%, O 34%, Sr 18%"}, {"frequency_cm-1": 167, "symmetry": "A1g", "relative_intensity": null, "raman_active": true, "kinetic_energy": "Sr 99%"}, {"frequency_cm-1": 170, "symmetry": "A2u (∥ c)", "relative_intensity": 1, "raman_active": false, "kinetic_energy": "Fe 78%, Mo 20%"}, {"frequency_cm-1": 190, "symmetry": "Eu (⊥ c)", "relative_intensity": 46, "raman_active": false, "kinetic_energy": "O 50%, Fe 31%"}, {"frequency_cm-1": 220, "symmetry": "Eu (⊥ c)", "relative_intensity": 71, "raman_active": false, "kinetic_energy": "O 70%, Fe 29%"}, {"frequency_cm-1": 223, "symmetry": "A2u (∥ c)", "relative_intensity": 55, "raman_active": false, "kinetic_energy": "Fe 69%, O 27%", "motion": "stretches Fe–O"}, {"frequency_cm-1": 234, "symmetry": "B1u", "relative_intensity": null, "raman_active": false, "kinetic_energy": "O 100%"}, {"frequency_cm-1": 246, "symmetry": "Eu (⊥ c)", "relative_intensity": 0, "raman_active": false, "kinetic_energy": "O 71%, Fe 23%"}, {"frequency_cm-1": 246, "symmetry": "A2u (∥ c)", "relative_intensity": 29, "raman_active": false, "kinetic_energy": "O 44%, Fe 37%, Mo 19%"}, {"frequency_cm-1": 274, "symmetry": "Eg", "relative_intensity": null, "raman_active": true, "kinetic_energy": "O 100%"}, {"frequency_cm-1": 274, "symmetry": "Eu (⊥ c)", "relative_intensity": 32, "raman_active": false, "kinetic_energy": "O 62%, Fe 33%"}, {"frequency_cm-1": 283, "symmetry": "B1u", "relative_intensity": null, "raman_active": false, "kinetic_energy": "O 100%"}, {"frequency_cm-1": 321, "symmetry": "Eg", "relative_intensity": null, "raman_active": true, "kinetic_energy": "O 100%"}, {"frequency_cm-1": 331, "symmetry": "A2u (∥ c)", "relative_intensity": 7, "raman_active": false, "kinetic_energy": "Fe 68%, Mo 21%"}, {"frequency_cm-1": 365, "symmetry": "Eu (⊥ c)", "relative_intensity": 0, "raman_active": false, "kinetic_energy": "Fe 57%, O 24%, Mo 19%"}, {"frequency_cm-1": 402, "symmetry": "Eu (⊥ c)", "relative_intensity": 1, "raman_active": false, "kinetic_energy": "Fe 39%, O 36%, Mo 20%"}, {"frequency_cm-1": 407, "symmetry": "B2g", "relative_intensity": null, "raman_active": true, "kinetic_energy": "O 100%", "motion": "stretches Fe–O"}, {"frequency_cm-1": 428, "symmetry": "B1g", "relative_intensity": null, "raman_active": true, "kinetic_energy": "O 100%"}, {"frequency_cm-1": 431, "symmetry": "Eg", "relative_intensity": null, "raman_active": true, "kinetic_energy": "O 100%"}, {"frequency_cm-1": 434, "symmetry": "A2u (∥ c)", "relative_intensity": 0, "raman_active": false, "kinetic_energy": "O 80%", "motion": "stretches Fe–O"}, {"frequency_cm-1": 450, "symmetry": "A1g", "relative_intensity": null, "raman_active": true, "kinetic_energy": "O 100%", "motion": "stretches Fe–O"}, {"frequency_cm-1": 453, "symmetry": "B1g", "relative_intensity": null, "raman_active": true, "kinetic_energy": "O 100%"}, {"frequency_cm-1": 513, "symmetry": "A2u (∥ c)", "relative_intensity": 18, "raman_active": false, "kinetic_energy": "O 90%", "motion": "stretches Fe–O"}, {"frequency_cm-1": 556, "symmetry": "Eu (⊥ c)", "relative_intensity": 34, "raman_active": false, "kinetic_energy": "O 90%", "motion": "stretches Fe–O"}, {"frequency_cm-1": 572, "symmetry": "B2g", "relative_intensity": null, "raman_active": true, "kinetic_energy": "O 100%", "motion": "stretches Mo–O and Fe–O"}, {"frequency_cm-1": 600, "symmetry": "A1g", "relative_intensity": null, "raman_active": true, "kinetic_energy": "O 100%", "motion": "stretches Fe–O"}, {"frequency_cm-1": 617, "symmetry": "Eu (⊥ c)", "relative_intensity": 100, "raman_active": false, "kinetic_energy": "O 95%", "motion": "stretches Mo–O and Fe–O"}, {"frequency_cm-1": 625, "symmetry": "A2u (∥ c)", "relative_intensity": 39, "raman_active": false, "kinetic_energy": "O 88%", "motion": "stretches Mo–O"}, {"frequency_cm-1": 723, "symmetry": "A1g", "relative_intensity": null, "raman_active": true, "kinetic_energy": "O 100%", "motion": "stretches Fe–O and Mo–O"}, {"frequency_cm-1": 866, "symmetry": "A1g", "relative_intensity": null, "raman_active": true, "kinetic_energy": "O 100%", "motion": "stretches Mo–O and Fe–O"}]}}, "ground_state": {"method": "r²SCAN+U", "program": "dft", "energy_above_hull_meV_per_atom": 8, "magnetic_order": "ferrimagnetic"}, "notes_on_the_results": {"notes": ["By symmetry, the optical modes are 5A1g + 3B1g + 2B2g + 6Eg, seen in Raman spectra alone; 8A2u + 11Eu, seen in infrared spectra alone; and 2A2g + 2B1u + B2u, seen in neither.", "No line or strength counts as a value, since the structure is unstable.", "The Born charges, as means over directions and each element's atoms, are 2.54 for Sr, 4.98 for Fe, 8.68 for Mo and −2.82 for O. A line's dipole needn't follow from the mean Born charges, since their principal values run from 1.96 to 3.11 for Sr and from −5.42 to −1.41 for O.", "An imaginary frequency means that in r²SCAN+U the crystal would distort along that vibration. Moving the atoms along the vibration at 133i cm⁻¹ would lower the space group to P4/m."]}, "run_times": {"this_property": ["r²SCAN+U finite-difference Γ-point phonons with their ground state (20 atoms, 150 k-points, spin-polarised): 6.3 min on 16 vCPUs (AMD EPYC).", "r²SCAN+U single point with Berry-phase polarisation, 24 runs (20 atoms, 245 k-points, spin-polarised): 15 to 70 s each on 16 vCPUs, summing to 12 min.", "HSE06 single point (20 atoms, 36 k-points, spin-polarised): 2.2 min on 16 vCPUs (AMD EPYC).", "HSE06 DFPT permittivity and Born charges with their ground state (20 atoms, 36 k-points, 800-point k-mesh for the field's response in a reduced basis, 18-point k-mesh for the exact exchange in that response, spin-polarised): 52 min on 32 vCPUs (AMD EPYC).", "Together these used 33 vCPU-hours."]}}